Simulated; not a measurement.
{"material": "amorphous Si₇₅Zr₂₅ oxynitride with 14% N", "nominal_atomic_percent": {"N": 9.12, "O": 56.03, "Si": 26.14, "Zr": 8.71}, "how_its_cells_were_made": "The learned potential PET-MAD-S 1.6 cooled 6 melts of about 100 atoms (starting temperature 3800 to 4500 K) at 83 to 99 K/ps, with its pressure corrected to DFT's, to 45% of their starting temperature, and then to 300 K in a few ps. VASP, in r²SCAN+rVV10 without spin, then relaxed each glass's atoms and volume at 0 K. Springs kept the hot anions from pairing. So fast a quench leaves more disorder than a real glass has, and the composition may really crystallise or unmix.", "cell": "Number 5 of 6. One cell's values scatter about the glass's.", "atoms_in_the_cell": {"N": 10, "O": 57, "Si": 27, "Zr": 9}, "structure": {"method": "A learned potential's quench, last relaxed in r²SCAN+rVV10 by our DFT code.", "cubic_cell_side_angstrom": 11.089, "positions_angstrom": {"N": [[8.8, 3.32, 8.65], [10.42, 10.09, 10.52], [8.35, 7.74, 10.79], [0.21, 10.23, 6.17], [5.14, 7.22, 10.9], [0.29, 8.03, 0.1], [7.52, 2.13, 6.87], [9.73, 1.92, 10.91], [5.29, 0.95, 5.2], [6.61, 9.89, 10.68]], "O": [[5.44, 3.46, 2.79], [9.13, 4.58, 11.08], [2.67, 2.22, 9.55], [8.3, 6.24, 8.08], [4.11, 9.36, 0.81], [10.14, 7.51, 6.43], [6.26, 4.68, 8.52], [3.74, 4.31, 4.66], [1.26, 10.53, 3.37], [6.08, 3.61, 5.45], [1.81, 10.62, 0.85], [0.24, 3.57, 9.58], [7.93, 8.73, 7.29], [7.75, 0.27, 3.63], [0.71, 5.26, 0.79], [3.35, 10.21, 4.75], [1.29, 7.33, 2.41], [6.52, 8.14, 1.75], [9.9, 0.75, 2.25], [7.97, 7.47, 4.11], [1.07, 2.04, 7.41], [8.51, 9.72, 1.63], [3.82, 5.23, 9.63], [0.71, 8.35, 4.72], [5.73, 8.31, 5.89], [8.36, 5.41, 2.54], [9.86, 9.84, 3.88], [4.14, 5.14, 1.2], [2.95, 3.76, 7.42], [1.51, 8.42, 7.44], [4.62, 0.33, 10.3], [1.88, 2.72, 0.88], [1.27, 3.75, 5.39], [5.89, 7.65, 8.53], [6.64, 4.63, 0.64], [6.91, 1.46, 9.62], [3.81, 0.73, 2.26], [2.12, 9.68, 9.65], [5.02, 2.21, 7.54], [5.58, 10.0, 8.01], [5.39, 9.89, 3.26], [10.05, 8.11, 8.81], [8.25, 2.89, 1.85], [5.78, 5.86, 4.02], [4.19, 7.74, 2.73], [9.12, 0.56, 8.66], [2.59, 6.96, 0.19], [2.76, 1.69, 5.47], [1.85, 4.36, 2.88], [10.73, 3.23, 2.05], [10.37, 6.27, 3.81], [0.56, 0.87, 9.41], [1.83, 6.17, 4.72], [6.41, 0.99, 1.16], [3.28, 11.0, 7.19], [4.67, 2.85, 0.13], [8.49, 5.13, 5.32]], "Si": [[0.72, 6.94, 3.85], [7.53, 8.9, 0.65], [6.3, 8.73, 7.33], [3.87, 6.07, 10.96], [1.14, 6.81, 0.86], [5.96, 2.07, 6.24], [2.11, 2.82, 6.41], [8.15, 4.42, 1.32], [2.19, 4.63, 4.41], [9.05, 7.63, 7.64], [9.89, 8.41, 10.4], [9.73, 3.44, 10.02], [4.92, 8.06, 1.32], [1.04, 3.87, 1.6], [3.75, 0.38, 5.67], [0.33, 8.51, 6.38], [9.66, 2.13, 1.51], [1.01, 9.64, 10.89], [8.95, 10.67, 2.85], [0.25, 10.05, 4.47], [10.09, 0.54, 9.95], [5.21, 3.93, 1.21], [5.28, 4.37, 4.21], [8.76, 6.06, 4.01], [6.24, 0.49, 10.75], [8.03, 1.78, 8.44], [1.16, 2.36, 9.01]], "Zr": [[4.3, 3.42, 8.88], [5.88, 0.66, 3.13], [6.82, 6.28, 9.67], [3.15, 9.95, 2.78], [4.83, 9.3, 9.78], [3.1, 1.22, 0.43], [7.77, 4.28, 7.04], [6.02, 7.89, 3.99], [1.55, 10.49, 7.82]]}}, "density": {"method": "The volume that VASP's r²SCAN+rVV10 gave after the learned potential's quench.", "known_error": "It was 4% from the measured density (root mean square) in 45 oxide glasses and dense films.", "g_per_cm3": 3.2}, "thermal_conductivity": {"method": "Calculated by the harmonic theory of Allen and Feldman, in r²SCAN+rVV10 without spin, by our plane-wave PAW DFT code. That relaxed the cell's atoms again at its volume, to 0.003 eV/Å, and found its force constants by perturbation theory, at 500 eV and Γ. They were interpolated to 4×4×4 wavevectors, with the long-ranged forces of the Born charges. A mode's diffusivity sums its couplings to the others by the heat flux, and we gave that sum's delta function a Gaussian's standard deviation of 1.4 meV, which is four spacings of the lower half of the modes. The modes have Bose–Einstein statistics, and the structure is frozen at every temperature. Anharmonicity, the long free paths of sound waves, any electrons' heat and a film's interfaces are left out.", "known_error": "It usually reads low, and it failed its check on films. For about 55 bulk oxide glasses at room temperature, it gave a median 0.8 of the measured value, and 0.65 to 1.1 for eight in ten. About a quarter of those were measured as diffusivities, which we multiplied by our own heat capacities. For 19 oxide and nitride films the median was 0.8 too, but that range was 0.5 to 1.6, and it predicted the changes between one laboratory's films no better than assuming none. In–Zn and In–Ga–Zn oxides read 0.45 to 0.75, and no oxide of Hf or Zr could be checked. Other temperatures are nearly unchecked, and the cold values can be much lower still, as Si₃N₄'s was at 100 K.", "at_300_k_w_per_m_k": 0.871, "along_x_y_and_z_at_300_k_w_per_m_k": [0.947, 0.752, 0.914], "by_temperature_w_per_m_k": {"100 K": 0.428, "150 K": 0.599, "200 K": 0.719, "250 K": 0.806, "300 K": 0.871, "400 K": 0.96, "500 K": 1.01, "600 K": 1.05}}, "dielectric_response": {"method": "Perturbation theory in r²SCAN+rVV10 by our DFT code, on a shifted 2×2×2 mesh, with the ions' part from the harmonic modes at Γ. One soft mode can dominate that part in a cell.", "known_error": "These weren't themselves checked against measurements. In 356 oxide cells both constants were a median 2% above those of a method in VASP, whose static constant erred by about 25% against measured oxides. That one was 1.6 to 1.8 times too high for five of nine films with much La or Zr, and only 0.4 to 0.6 of the four highest measured constants, those of Nb₂O₅, SrTa₂O₆, LaLuO₃ and a bismuth borate.", "electronic_dielectric_constant": 3.05, "static_dielectric_constant": 8.15, "mean_born_charges_e": {"N": -2.22, "O": -1.92, "Si": 3.35, "Zr": 4.57}}, "run_times": ["r²SCAN+rVV10 relaxation, perturbation theory with a field and Allen–Feldman sums in our DFT code (103 atoms): 426 s on 16 vCPUs (AMD EPYC)."]}